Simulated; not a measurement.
{"series": "on α-cristobalite SiO₂(101) with 4.9 single silanols per nm²: first ZrL₄ binds at O–H and loses L as HL; and in this step H₂O replaces the grafted group's L with OH, releasing HL", "what_changes": "the ligand L", "about": "These values are gathered from the members' own records, and the series may have further members that aren't given here. A pair of members is compared in the methods that have both. The methods disagree on it if two put it in opposite orders, each by more than any stated margin, and it's otherwise too close to tell if one is within that margin. Signs are counted likewise. A percentage is null where the mean size is within the margin. Agreement between methods doesn't show that they're right.", "quantities": [{"quantity": "the barrier from the lowest earlier minimum on the surface to the saddle, in eV", "methods_and_checks": ["Plane-wave PAW DFT on slabs in VASP 6.6.1, with no zero-point terms. A learned potential proposed the structures, r²SCAN+rVV10 converged them, and any other method is a single point on those. This sort of step missed our check against measurements. Against 4 measured apparent activation energies, of silanes with silica's OH and of water with Al–CH₃, with zero-point terms added, r²SCAN+rVV10 was off by 0.27 eV on average (31% of their mean size), and too low in 2. On the same structures the error was 0.26 eV (30%) in HSE06-D3(BJ), 0.28 eV (33%) in rev-vdW-DF2, 0.48 eV (56%) in RPBE. Of 5 differences over 0.3 eV between those cases, r²SCAN+rVV10 had the right sign in 3, and was off by 0.45 eV (55%) on average. One reference was measured in supercritical CO₂, and one is our slope through two measured rates. No barrier of a metal precursor, or on a nitride, was checked. As a rough test of energies, one molecule's ligand exchanges in r²SCAN+rVV10 released this share of a whole cycle's measured heat, which includes the film's condensation: 72% for Al₂O₃. These checks, and any counts of repeated searches, are from calculations in our DFT code, another code. On our DFT code's structures for 81 cases, VASP's barriers and energies differed from that code's by a mean 0.016 eV in r²SCAN+rVV10 (1.4% of their mean size), by 0.009 eV or less in HSE06-D3(BJ) and RPBE (under 1%), and by 0.031 eV in rev-vdW-DF2 (3%). In the 38 quickest of 64 cases that were repeated whole, r²SCAN+rVV10's values differed by a median 0.013 eV (1%). But three of those searches ended with another path or site, and had values up to fourfold, or 1.5 eV, apart. RPBE has no dispersion term, so can put a state that dispersion binds, as it does a large adsorbed molecule, far too high. The methods' agreement is therefore also counted without it."], "members": [{"member": "Br", "note": "Its own record lists a doubt. Its saddle is very loose, or another motion's.", "r²SCAN+rVV10": 1.09, "HSE06-D3(BJ)": 1.05, "rev-vdW-DF2": 1.03, "RPBE": 1.16}, {"member": "I", "note": "Its own record lists a doubt. Its saddle is very loose, or another motion's.", "r²SCAN+rVV10": 0.96, "HSE06-D3(BJ)": 1.04, "rev-vdW-DF2": 0.88, "RPBE": 1.37}, {"member": "NEt₂", "note": "No path was found."}], "agreement": {"margin": 0.03, "all methods but RPBE": {"on_each_member's_sign": {"agree": 2, "disagree": 0}, "on_each_pair's_order": {"agree": 0, "disagree": 0, "too_close_to_tell": 1}}, "all methods": {"on_each_member's_sign": {"agree": 2, "disagree": 0}, "on_each_pair's_order": {"agree": 0, "disagree": 1}}, "HSE06-D3(BJ) against r²SCAN+rVV10": {"on_each_member's_sign": {"agree": 2, "disagree": 0}, "on_each_pair's_order": {"agree": 0, "disagree": 0, "too_close_to_tell": 1}, "mean_difference": 0.02, "mean_absolute_difference_as_percent_of_the_mean_size": 5.9, "mean_absolute_difference_in_changes_between_members_as_percent_of_their_mean_size": 92.3}, "rev-vdW-DF2 against r²SCAN+rVV10": {"on_each_member's_sign": {"agree": 2, "disagree": 0}, "on_each_pair's_order": {"agree": 1, "disagree": 0}, "mean_difference": -0.07, "mean_absolute_difference_as_percent_of_the_mean_size": 6.8, "mean_absolute_difference_in_changes_between_members_as_percent_of_their_mean_size": 15.4}, "RPBE against r²SCAN+rVV10": {"on_each_member's_sign": {"agree": 2, "disagree": 0}, "on_each_pair's_order": {"agree": 0, "disagree": 1}, "mean_difference": 0.24, "mean_absolute_difference_as_percent_of_the_mean_size": 23.4, "mean_absolute_difference_in_changes_between_members_as_percent_of_their_mean_size": 261.5}}}, {"quantity": "the largest rise on the whole way from the reactants to the products, any desorption included, in eV", "methods_and_checks": ["Plane-wave PAW DFT on slabs in VASP 6.6.1, with no zero-point terms. A learned potential proposed the structures, r²SCAN+rVV10 converged them, and any other method is a single point on those. This sort of step missed our check against measurements. Against 4 measured apparent activation energies, of silanes with silica's OH and of water with Al–CH₃, with zero-point terms added, r²SCAN+rVV10 was off by 0.27 eV on average (31% of their mean size), and too low in 2. On the same structures the error was 0.26 eV (30%) in HSE06-D3(BJ), 0.28 eV (33%) in rev-vdW-DF2, 0.48 eV (56%) in RPBE. Of 5 differences over 0.3 eV between those cases, r²SCAN+rVV10 had the right sign in 3, and was off by 0.45 eV (55%) on average. One reference was measured in supercritical CO₂, and one is our slope through two measured rates. No barrier of a metal precursor, or on a nitride, was checked. As a rough test of energies, one molecule's ligand exchanges in r²SCAN+rVV10 released this share of a whole cycle's measured heat, which includes the film's condensation: 72% for Al₂O₃. These checks, and any counts of repeated searches, are from calculations in our DFT code, another code. On our DFT code's structures for 81 cases, VASP's barriers and energies differed from that code's by a mean 0.016 eV in r²SCAN+rVV10 (1.4% of their mean size), by 0.009 eV or less in HSE06-D3(BJ) and RPBE (under 1%), and by 0.031 eV in rev-vdW-DF2 (3%). In the 38 quickest of 64 cases that were repeated whole, r²SCAN+rVV10's values differed by a median 0.013 eV (1%). But three of those searches ended with another path or site, and had values up to fourfold, or 1.5 eV, apart. RPBE has no dispersion term, so can put a state that dispersion binds, as it does a large adsorbed molecule, far too high. The methods' agreement is therefore also counted without it."], "members": [{"member": "Br", "note": "Its own record lists a doubt.", "r²SCAN+rVV10": 1.35, "HSE06-D3(BJ)": 1.37, "rev-vdW-DF2": 1.25, "RPBE": 1.16}, {"member": "I", "note": "Its own record lists a doubt.", "r²SCAN+rVV10": 1.22, "HSE06-D3(BJ)": 1.42, "rev-vdW-DF2": 1.15, "RPBE": 1.37}, {"member": "NEt₂", "note": "No path was found."}], "agreement": {"margin": 0.03, "all methods but RPBE": {"on_each_member's_sign": {"agree": 2, "disagree": 0}, "on_each_pair's_order": {"agree": 0, "disagree": 1}}, "all methods": {"on_each_member's_sign": {"agree": 2, "disagree": 0}, "on_each_pair's_order": {"agree": 0, "disagree": 1}}, "HSE06-D3(BJ) against r²SCAN+rVV10": {"on_each_member's_sign": {"agree": 2, "disagree": 0}, "on_each_pair's_order": {"agree": 0, "disagree": 1}, "mean_difference": 0.11, "mean_absolute_difference_as_percent_of_the_mean_size": 8.6, "mean_absolute_difference_in_changes_between_members_as_percent_of_their_mean_size": 138.5}, "rev-vdW-DF2 against r²SCAN+rVV10": {"on_each_member's_sign": {"agree": 2, "disagree": 0}, "on_each_pair's_order": {"agree": 1, "disagree": 0}, "mean_difference": -0.085, "mean_absolute_difference_as_percent_of_the_mean_size": 6.6, "mean_absolute_difference_in_changes_between_members_as_percent_of_their_mean_size": 23.1}, "RPBE against r²SCAN+rVV10": {"on_each_member's_sign": {"agree": 2, "disagree": 0}, "on_each_pair's_order": {"agree": 0, "disagree": 1}, "mean_difference": -0.02, "mean_absolute_difference_as_percent_of_the_mean_size": 13.2, "mean_absolute_difference_in_changes_between_members_as_percent_of_their_mean_size": 261.5}}}, {"quantity": "the saddle's energy from the gas, in eV", "methods_and_checks": ["Plane-wave PAW DFT on slabs in VASP 6.6.1, with no zero-point terms. A learned potential proposed the structures, r²SCAN+rVV10 converged them, and any other method is a single point on those. This sort of step missed our check against measurements. Against 4 measured apparent activation energies, of silanes with silica's OH and of water with Al–CH₃, with zero-point terms added, r²SCAN+rVV10 was off by 0.27 eV on average (31% of their mean size), and too low in 2. On the same structures the error was 0.26 eV (30%) in HSE06-D3(BJ), 0.28 eV (33%) in rev-vdW-DF2, 0.48 eV (56%) in RPBE. Of 5 differences over 0.3 eV between those cases, r²SCAN+rVV10 had the right sign in 3, and was off by 0.45 eV (55%) on average. One reference was measured in supercritical CO₂, and one is our slope through two measured rates. No barrier of a metal precursor, or on a nitride, was checked. As a rough test of energies, one molecule's ligand exchanges in r²SCAN+rVV10 released this share of a whole cycle's measured heat, which includes the film's condensation: 72% for Al₂O₃. These checks, and any counts of repeated searches, are from calculations in our DFT code, another code. On our DFT code's structures for 81 cases, VASP's barriers and energies differed from that code's by a mean 0.016 eV in r²SCAN+rVV10 (1.4% of their mean size), by 0.009 eV or less in HSE06-D3(BJ) and RPBE (under 1%), and by 0.031 eV in rev-vdW-DF2 (3%). In the 38 quickest of 64 cases that were repeated whole, r²SCAN+rVV10's values differed by a median 0.013 eV (1%). But three of those searches ended with another path or site, and had values up to fourfold, or 1.5 eV, apart. RPBE has no dispersion term, so can put a state that dispersion binds, as it does a large adsorbed molecule, far too high. The methods' agreement is therefore also counted without it."], "members": [{"member": "Br", "note": "Its own record lists a doubt. Its saddle is very loose, or another motion's.", "r²SCAN+rVV10": 0.08, "HSE06-D3(BJ)": 0.15, "rev-vdW-DF2": 0.12, "RPBE": 0.67}, {"member": "I", "note": "Its own record lists a doubt. Its saddle is very loose, or another motion's.", "r²SCAN+rVV10": -0.13, "HSE06-D3(BJ)": -0.06, "rev-vdW-DF2": -0.1, "RPBE": 0.64}, {"member": "NEt₂", "note": "No path was found."}], "agreement": {"margin": 0.03, "all methods but RPBE": {"on_each_member's_sign": {"agree": 2, "disagree": 0}, "on_each_pair's_order": {"agree": 1, "disagree": 0}}, "all methods": {"on_each_member's_sign": {"agree": 1, "disagree": 1}, "on_each_pair's_order": {"agree": 0, "disagree": 0, "too_close_to_tell": 1}}, "HSE06-D3(BJ) against r²SCAN+rVV10": {"on_each_member's_sign": {"agree": 2, "disagree": 0}, "on_each_pair's_order": {"agree": 1, "disagree": 0}, "mean_difference": 0.07, "mean_absolute_difference_as_percent_of_the_mean_size": 66.7, "mean_absolute_difference_in_changes_between_members_as_percent_of_their_mean_size": 0.0}, "rev-vdW-DF2 against r²SCAN+rVV10": {"on_each_member's_sign": {"agree": 2, "disagree": 0}, "on_each_pair's_order": {"agree": 1, "disagree": 0}, "mean_difference": 0.035, "mean_absolute_difference_as_percent_of_the_mean_size": 33.3, "mean_absolute_difference_in_changes_between_members_as_percent_of_their_mean_size": 4.8}, "RPBE against r²SCAN+rVV10": {"on_each_member's_sign": {"agree": 1, "disagree": 1}, "on_each_pair's_order": {"agree": 0, "disagree": 0, "too_close_to_tell": 1}, "mean_difference": 0.68, "mean_absolute_difference_as_percent_of_the_mean_size": 647.6, "mean_absolute_difference_in_changes_between_members_as_percent_of_their_mean_size": 85.7}}}, {"quantity": "the adsorption energy, in eV", "methods_and_checks": ["Plane-wave PAW DFT on slabs in VASP 6.6.1, with no zero-point terms. A learned potential proposed the structures, r²SCAN+rVV10 converged them, and any other method is a single point on those. This sort of step missed our check against measurements. Against 4 measured apparent activation energies, of silanes with silica's OH and of water with Al–CH₃, with zero-point terms added, r²SCAN+rVV10 was off by 0.27 eV on average (31% of their mean size), and too low in 2. On the same structures the error was 0.26 eV (30%) in HSE06-D3(BJ), 0.28 eV (33%) in rev-vdW-DF2, 0.48 eV (56%) in RPBE. Of 5 differences over 0.3 eV between those cases, r²SCAN+rVV10 had the right sign in 3, and was off by 0.45 eV (55%) on average. One reference was measured in supercritical CO₂, and one is our slope through two measured rates. No barrier of a metal precursor, or on a nitride, was checked. As a rough test of energies, one molecule's ligand exchanges in r²SCAN+rVV10 released this share of a whole cycle's measured heat, which includes the film's condensation: 72% for Al₂O₃. These checks, and any counts of repeated searches, are from calculations in our DFT code, another code. On our DFT code's structures for 81 cases, VASP's barriers and energies differed from that code's by a mean 0.016 eV in r²SCAN+rVV10 (1.4% of their mean size), by 0.009 eV or less in HSE06-D3(BJ) and RPBE (under 1%), and by 0.031 eV in rev-vdW-DF2 (3%). In the 38 quickest of 64 cases that were repeated whole, r²SCAN+rVV10's values differed by a median 0.013 eV (1%). But three of those searches ended with another path or site, and had values up to fourfold, or 1.5 eV, apart. RPBE has no dispersion term, so can put a state that dispersion binds, as it does a large adsorbed molecule, far too high. The methods' agreement is therefore also counted without it."], "members": [{"member": "Br", "note": "Its own record lists a doubt.", "r²SCAN+rVV10": -1.02, "HSE06-D3(BJ)": -0.9, "rev-vdW-DF2": -0.91, "RPBE": -0.5}, {"member": "I", "note": "Its own record lists a doubt. In its adsorbed state a bond of the surface's own has already changed.", "r²SCAN+rVV10": -1.09, "HSE06-D3(BJ)": -1.1, "rev-vdW-DF2": -0.98, "RPBE": -0.72}, {"member": "NEt₂", "note": "Its own record lists a doubt.", "r²SCAN+rVV10": -0.76, "HSE06-D3(BJ)": -0.75, "rev-vdW-DF2": -0.71, "RPBE": -0.39}], "agreement": {"margin": 0.03, "all methods but RPBE": {"on_each_member's_sign": {"agree": 3, "disagree": 0}, "on_each_pair's_order": {"agree": 3, "disagree": 0}}, "all methods": {"on_each_member's_sign": {"agree": 3, "disagree": 0}, "on_each_pair's_order": {"agree": 3, "disagree": 0}}, "HSE06-D3(BJ) against r²SCAN+rVV10": {"on_each_member's_sign": {"agree": 3, "disagree": 0}, "on_each_pair's_order": {"agree": 3, "disagree": 0}, "mean_difference": 0.04, "mean_absolute_difference_as_percent_of_the_mean_size": 4.9, "mean_absolute_difference_in_changes_between_members_as_percent_of_their_mean_size": 39.4}, "rev-vdW-DF2 against r²SCAN+rVV10": {"on_each_member's_sign": {"agree": 3, "disagree": 0}, "on_each_pair's_order": {"agree": 3, "disagree": 0}, "mean_difference": 0.09, "mean_absolute_difference_as_percent_of_the_mean_size": 9.4, "mean_absolute_difference_in_changes_between_members_as_percent_of_their_mean_size": 18.2}, "RPBE against r²SCAN+rVV10": {"on_each_member's_sign": {"agree": 3, "disagree": 0}, "on_each_pair's_order": {"agree": 3, "disagree": 0}, "mean_difference": 0.42, "mean_absolute_difference_as_percent_of_the_mean_size": 43.9, "mean_absolute_difference_in_changes_between_members_as_percent_of_their_mean_size": 45.5}}}, {"quantity": "the reaction energy, in eV", "methods_and_checks": ["Plane-wave PAW DFT on slabs in VASP 6.6.1, with no zero-point terms. A learned potential proposed the structures, r²SCAN+rVV10 converged them, and any other method is a single point on those. This sort of step missed our check against measurements. Against 4 measured apparent activation energies, of silanes with silica's OH and of water with Al–CH₃, with zero-point terms added, r²SCAN+rVV10 was off by 0.27 eV on average (31% of their mean size), and too low in 2. On the same structures the error was 0.26 eV (30%) in HSE06-D3(BJ), 0.28 eV (33%) in rev-vdW-DF2, 0.48 eV (56%) in RPBE. Of 5 differences over 0.3 eV between those cases, r²SCAN+rVV10 had the right sign in 3, and was off by 0.45 eV (55%) on average. One reference was measured in supercritical CO₂, and one is our slope through two measured rates. No barrier of a metal precursor, or on a nitride, was checked. As a rough test of energies, one molecule's ligand exchanges in r²SCAN+rVV10 released this share of a whole cycle's measured heat, which includes the film's condensation: 72% for Al₂O₃. These checks, and any counts of repeated searches, are from calculations in our DFT code, another code. On our DFT code's structures for 81 cases, VASP's barriers and energies differed from that code's by a mean 0.016 eV in r²SCAN+rVV10 (1.4% of their mean size), by 0.009 eV or less in HSE06-D3(BJ) and RPBE (under 1%), and by 0.031 eV in rev-vdW-DF2 (3%). In the 38 quickest of 64 cases that were repeated whole, r²SCAN+rVV10's values differed by a median 0.013 eV (1%). But three of those searches ended with another path or site, and had values up to fourfold, or 1.5 eV, apart. RPBE has no dispersion term, so can put a state that dispersion binds, as it does a large adsorbed molecule, far too high. The methods' agreement is therefore also counted without it."], "members": [{"member": "Br", "note": "Its own record lists a doubt.", "r²SCAN+rVV10": 0.26, "HSE06-D3(BJ)": 0.35, "rev-vdW-DF2": 0.24, "RPBE": 0.13}, {"member": "I", "note": "Its own record lists a doubt.", "r²SCAN+rVV10": 0.13, "HSE06-D3(BJ)": 0.32, "rev-vdW-DF2": 0.17, "RPBE": 0.28}, {"member": "NEt₂", "note": "Its own record lists a doubt.", "r²SCAN+rVV10": -0.59, "HSE06-D3(BJ)": -0.56, "rev-vdW-DF2": -0.56, "RPBE": -1.43}], "agreement": {"margin": 0.03, "all methods but RPBE": {"on_each_member's_sign": {"agree": 3, "disagree": 0}, "on_each_pair's_order": {"agree": 2, "disagree": 0, "too_close_to_tell": 1}}, "all methods": {"on_each_member's_sign": {"agree": 3, "disagree": 0}, "on_each_pair's_order": {"agree": 2, "disagree": 1}}, "HSE06-D3(BJ) against r²SCAN+rVV10": {"on_each_member's_sign": {"agree": 3, "disagree": 0}, "on_each_pair's_order": {"agree": 2, "disagree": 0, "too_close_to_tell": 1}, "mean_difference": 0.103, "mean_absolute_difference_as_percent_of_the_mean_size": 31.6, "mean_absolute_difference_in_changes_between_members_as_percent_of_their_mean_size": 18.8}, "rev-vdW-DF2 against r²SCAN+rVV10": {"on_each_member's_sign": {"agree": 3, "disagree": 0}, "on_each_pair's_order": {"agree": 3, "disagree": 0}, "mean_difference": 0.0167, "mean_absolute_difference_as_percent_of_the_mean_size": 9.2, "mean_absolute_difference_in_changes_between_members_as_percent_of_their_mean_size": 7.1}, "RPBE against r²SCAN+rVV10": {"on_each_member's_sign": {"agree": 3, "disagree": 0}, "on_each_pair's_order": {"agree": 2, "disagree": 1}, "mean_difference": -0.273, "mean_absolute_difference_as_percent_of_the_mean_size": 114.3, "mean_absolute_difference_in_changes_between_members_as_percent_of_their_mean_size": 116.5}}}]}